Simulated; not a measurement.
{"formula": "Bi6WO12", "space_group": "R-3", "property": "point defect", "of": {"defect": "N on O's site", "site": ["O", "18f", 0.0423, 0.1704, 0.8835]}, "method": {"name": "r²SCAN+rVV10 supercell at one k-point, searched from several starting structures in PBEsol, corrected for its size, and set against HSE06's band edges", "program": "VASP 6.6.1, with our DFT code for the band edges and the permittivity, and pydefect 0.10.1 for the correction", "known_error": "Twenty-four acceptors' levels were 0.26 eV from measured ones on average, and mostly too deep; formation energies were 0.5 eV off for Schottky and Frenkel pairs, nearly all in halides, and a like calculation of neutral oxygen vacancies was 0.8 eV off."}, "notes": ["Charges from +3 to −1 were calculated, in a supercell of 76 atoms whose images lie 10.4 Å apart. There, at one mean-value k-point, away from Γ, VASP relaxed 18 defect structures with PBEsol, and then, with r²SCAN+rVV10, the best at each charge that the defect held. A relaxation stops, often at its first step in the second functional, once it is predicted to gain under 4 meV more in the first or 8 meV in the second, and that gain is counted. One that runs out of steps may have up to 50 meV left. The size correction (after Kumagai and Oba) uses a static permittivity of 37 to 82 by axis. Of two sites it is on the one that is lowest at a charge of −1, by 0.13 eV in PBEsol. Its other charges were started only there, and on another site its levels may differ.", "N₂ and O₂ are taken as no richer than at 1000 K and 1 bar, and all else is at 0 K.", "Its structure at a charge of +1 isn't described here, and may differ by bonds that are broken or made. Only the nearest neighbours are listed, so longer bonds may be left out. In such a compound of Bi and W, HSE06's gap may be too wide as well as too narrow, and the levels' depths err with it. The edges' error also passes into the formation energies of charged states, and of those with a shallow or localised carrier.", "The remaining notes are on the crystal's structure and ground state.", "Without spin–orbit coupling, a wide gap in r²SCAN+rVV10 of an oxide of Bi is typically within about 10% of the measured edge of absorption.", "With spin–orbit coupling a gap in r²SCAN+rVV10 is usually too narrow, so it needn't be nearer the real one than the gap without."], "caution": "Some of these results are doubtful; see the notes after them.", "structure": {"cell": {"a": 10.357, "c": 9.315}, "sites": [["Bi", "18f", 0.0474, 0.2407, 0.6582], ["W", "3a", 0, 0, 0], ["O", "18f", 0.0423, 0.1704, 0.8835], ["O", "18f", 0.0398, 0.2012, 0.3869]], "relaxed_in": "r²SCAN+rVV10", "starting_structure": "a calculated one from the Alexandria database"}, "values": {"host_band_gap_eV": 3.33, "stable_charges": null, "transition_levels": [{"charges": "+3/+2", "above_valence_band_eV": 0.88, "below_conduction_band_eV": 2.44}, {"charges": "+2/+1", "above_valence_band_eV": null, "below_conduction_band_eV": null}, {"charges": "+1/-1", "above_valence_band_eV": null, "below_conduction_band_eV": null}], "formation_energy_with_fermi_level_at_valence_band_top_eV": {"+3": 0.33, "+2": 1.21, "+1": null, "0": 3.4, "-1": 4.04}, "formation_energy_with_fermi_level_in_mid_gap_eV": 2.37, "growth_for_these_energies": {"favours_the_defect": "most", "chemical_potentials_from_elements_at_0_K_eV": {"N": -1.03, "O": -2.24}, "in_equilibrium_with": ["the phases into which the crystal would decompose, in its place", "elemental Bi", "N₂ gas at 1000 K and 1 bar", "solid Bi₂O₃ from the Materials Project"]}, "unpaired_electrons": {"+3": 0, "+2": 1, "+1": 0, "-1": 0}, "capture_of_a_carrier": {"charge_before": 0, "captures": "electron", "zero_phonon_line_eV": 2.69, "relaxation_energy_eV": 1.03, "mean_phonon_energy_meV": 43, "huang_rhys_factor": 23.8, "classical_barrier_to_nonradiative_capture_eV": 0.67, "emission_peak_if_radiative_eV": 1.66, "emission_width_at_300_K_eV": 0.6}}, "ground_state": {"method": "r²SCAN+rVV10", "program": "our DFT code", "energy_above_hull_meV_per_atom": 16, "magnetic_order": "none"}, "notes_on_the_results": {"notes": ["Aligned by the mean electrostatic potential, HSE06's valence-band top lies 0.45 eV below r²SCAN+rVV10's, and its conduction-band bottom 0.33 eV above r²SCAN+rVV10's, whose gap is 2.54 eV with the supercell's settings. These values leave out spin–orbit coupling, which narrows the ground state's gap by 0.53 eV. Unless it is said below, a deep level stays put while those edges move, so its depth changes by that edge's shift.", "At a charge of −1, it has 1 W at 1.81 Å and 1 Bi at 2.22 Å, where O had 1 W at 1.93 Å and 1 Bi at 2.21 Å. At a charge of +2, with one unpaired electron and 60% of the atoms' spin on one N, it has 1 O at 1.37 Å and 1 W at 2.04 Å, where O had 1 W at 1.93 Å and 1 Bi at 2.21 Å (of which 1 Bi is now 3.52 Å away), and lies 1.3 Å off the site. At a charge of +3, it has 2 O at 1.43 to 1.50 Å and 1 W at 2.01 Å, where O had 1 W at 1.93 Å and 1 Bi at 2.21 Å (of which 1 Bi is now 4.04 Å away), and lies 1.7 Å off the site.", "These energies put the crystal 16 meV per atom above its competing phases of other formulas, which is within the functional's error, so it is taken as level with them, which narrows the chemical potentials' range or fixes them.", "At a charge of 0 the defect can capture an electron from the conduction-band bottom, which frees 2.69 eV. The atoms then move, by 3.8 amu^½ Å in mass-weighted distance, and give 1.03 eV to phonons, so the emission peaks at 1.66 eV. Of that relaxation, 0.25 eV is the correction for the cell's size, mostly for the ions' polarisation beyond it. The motion and its forces are only those within the cell. By the forces that set off that motion, the phonons' mean energy is 43 meV, and so the Huang–Rhys factor is 24. That makes the band 0.50 eV wide at half its height in the cold, and 0.60 eV at 300 K. The two states' parabolas cross 0.67 eV up, which is the classical barrier to capture without light. Any error in HSE06's gap passes into these energies. This capture is at the level (0/−1), 0.63 eV above the valence-band top and 2.69 eV below the conduction-band bottom. That isn't among the levels above, since the state at a charge of 0 misses being stable by 0.31 eV where it comes nearest. In that state, with one unpaired electron and 53% of the atoms' spin on one N, it has 1 W at 2.02 Å and 1 Bi at 2.29 Å, where O had 1 W at 1.93 Å and 1 Bi at 2.21 Å. Stiff modes rule the phonons' mean energy, so the Huang–Rhys factor is a lower bound. The electron is taken from its band's edge, though by this method it first traps itself in this crystal, by 0.23 eV, which would lower the zero-phonon line by as much. In our tests in GaN, this method's emission peaks were 0.15 to 0.9 eV too low.", "The closed shell at a charge of +1 came out unstable beside a stable open one, from whose structure it wasn't started. So a lower form or spin of it may have been missed, and its energy and levels aren't settled.", "These numbers aren't settled, and are only for information. The charges that came out stable are +3, +2 and −1. With the Fermi level at the valence-band top, the formation energy came out at 2.69 eV at a charge of +1. Counted from the valence-band top, the runs put the level (+2/−1) at 0.94 eV."]}, "run_times": {"this_property": ["Our DFT code, r²SCAN single point, 2 runs (19 atoms): 6 s (54 k-points) and 16 s (162 k-points) on 4 vCPUs (Intel Xeon 6975P-C).", "Our DFT code, r²SCAN single point with band energies, 3 runs (19 atoms): from 12 s (54 k-points, bands at 40 k-points) to 15 s (54 k-points, bands at 47 k-points) on 4 vCPUs, summing to 39 s.", "Our DFT code, HSE06 single point with band energies (19 atoms, 54 k-points, bands at 3 k-points): 2.0 min on 16 vCPUs (AMD EPYC).", "Our DFT code, r²SCAN DFPT Γ-point phonons, permittivity and Born charges with their ground state (19 atoms, 4×4×4 k-mesh, further k-points of its own for the field's response): 67 s on 16 vCPUs (AMD EPYC).", "pydefect, finite-size charge corrections, 30 runs: 2 to 6 s each on 4 vCPUs (AMD EPYC), summing to 98 s.", "Its runs, timed or not, include those on the perfect crystal, and any on an element, but not those behind its hull of competing phases."]}}